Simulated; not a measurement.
{"formula": "Li3La2CeS6", "space_group": "C2/m", "property": "electric field gradients and quadrupole couplings", "method": {"name": "r²SCAN", "program": "dft", "known_error": "In our tests on 74 crystals, none a known magnet or with a U, 83 quadrupole couplings lay typically 10% from the measured ones, but small ones can be far off, and in four salts with nearly degenerate d orbitals Fe's Mössbauer splittings were mostly 1.6 to 3 times too large."}, "notes": ["The gradients are for atoms at rest. Vzz is the tensor's principal value of largest size. A coupling is the size of eQVzz/h, for the isotope's tabulated quadrupole moment Q (Stone, IAEA, INDC(NDS)-0833, 2021). A site's number counts its element's sites in the structure's order.", "Spin–orbit coupling is left out, which can move the gradients at and beside Ce. In our tests it moved some heavy elements' by next to nothing, and Bi's in Bi₂Se₃ by over half.", "The gradients are those of the magnetic state, whose order, uneven filling of the orbitals or slight distortion can give a site a gradient or an asymmetry that the structure's symmetry forbids. Where it makes a site's atoms differ, the largest is given. An NQR line leaves out the hyperfine field of that order, which would split it.", "The remaining notes are on the crystal's structure and ground state.", "r²SCAN leaves the 4f electron of trivalent Ce at the Fermi level, which can make an insulator a metal. A partly filled 4f shell has several states in r²SCAN, and a calculation can end in one that is up to 0.1 eV per atom above the lowest.", "Beside the open 4f shell of trivalent Ce, Eu or Yb, the gap in r²SCAN usually opens at the 4f levels, and was 4 to 8 times too narrow in our tests on five oxides.", "r²SCAN can choose the wrong magnetic order, or give one to a crystal that really has none."], "caution": "The crystal's structure or ground state is in some doubt; see the notes after the results.", "values": {"sites": {"Li1": {"Vzz_1e21_V_per_m2": 0.04, "asymmetry": 0.08, "isotope": "7Li", "quadrupole_coupling_size_MHz": 0.039, "highest_NQR_line_MHz": 0.019}, "Li2": {"Vzz_1e21_V_per_m2": 0.038, "asymmetry": 0.21, "isotope": "7Li", "quadrupole_coupling_size_MHz": 0.037, "highest_NQR_line_MHz": 0.019}, "La": {"Vzz_1e21_V_per_m2": 4.25, "asymmetry": 0.02, "Vzz_axis": "at 56° to its shortest bond (to S)", "isotope": "139La", "quadrupole_coupling_size_MHz": 21.2, "highest_NQR_line_MHz": 4.53}, "Ce": {"Vzz_1e21_V_per_m2": null}, "S1": {"Vzz_1e21_V_per_m2": -0.42, "asymmetry": 0.01, "isotope": "33S", "quadrupole_coupling_size_MHz": 0.709, "highest_NQR_line_MHz": 0.354}, "S2": {"Vzz_1e21_V_per_m2": -0.33, "asymmetry": 0.09, "isotope": "33S", "quadrupole_coupling_size_MHz": 0.561, "highest_NQR_line_MHz": 0.281}}}, "structure": {"cell": {"a": 7.172, "b": 12.439, "c": 6.641, "beta": 110.99}, "sites": [["Li", "2a", 0, 0, 0], ["Li", "4g", 0, 0.3402, 0], ["La", "4h", 0, 0.1672, 0.5], ["Ce", "2d", 0, 0.5, 0.5], ["S", "4i", 0.2549, 0, 0.7563], ["S", "8j", 0.2499, 0.3352, 0.7565]], "relaxed_in": "r²SCAN", "starting_structure": "a calculated one from the Alexandria database"}, "ground_state": {"method": "r²SCAN", "program": "dft", "energy_above_hull_meV_per_atom": 56, "magnetic_order": "ferromagnetic", "kind_of_order_is_decided_in_this_method": false}, "notes_on_the_results": {"notes": ["In 10²¹ V/m², Vzz comes out as +3.47 (asymmetry 0.09) at Ce. That isn't given as a value, since the f shell may be partly filled, and this calculation can't be relied on for which of its orbitals are filled.", "The remaining notes are on the crystal's structure and ground state.", "The magnetic order is undecided, since the lowest states are too close to rank with confidence."]}, "run_times": {"this_property": ["r²SCAN single point with electric field gradients (12 atoms, 160 k-points, spin-polarised): 25 s on 16 vCPUs (Intel Xeon)."]}}